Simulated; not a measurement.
{"formula": "CsNaSb2", "space_group": "Pnma", "property": "plasma frequency and Fermi velocity", "method": {"name": "r²SCAN+rVV10", "program": "The DFT code and BoltzTraP2 26.3.1", "known_error": "In our tests on 28 metals, its plasma frequencies missed the measured ones by 13% in the median and were mostly too high, most of all in the magnets Fe and FeSn, at 1.7 and 2.6 times the measured."}, "notes": ["BoltzTraP2 interpolated the bands from 1120 irreducible k-points. The sums over the Fermi surface are at 300 K, without spin–orbit coupling. The plasma frequency is Drude's, unscreened. All electrons are taken to have one mean free path λ, which isn't calculated. Correlations that make electrons heavier are left out."], "caution": "Some of these results are doubtful; see the notes after them.", "values": {"plasma_frequency_eV": 1.0, "rms_fermi_velocity_1e5_m_per_s": 3.08, "resistivity_times_mean_free_path_1e-16_ohm_m2": 169, "lowest_plasma_frequency_eV": 0.63, "highest_plasma_frequency_eV": 1.45, "resistivity_times_mean_free_path_along_best_axis_1e-16_ohm_m2": 90.0, "resistivity_times_mean_free_path_along_worst_axis_1e-16_ohm_m2": 334}, "structure": {"cell": {"a": 10.263, "b": 4.454, "c": 13.211}, "sites": [["Cs", "4c", 0.0919, 0.25, 0.1173], ["Na", "4c", 0.0185, 0.25, 0.6265], ["Sb", "4c", 0.2007, 0.25, 0.4313], ["Sb", "4c", 0.2152, 0.25, 0.8104]], "relaxed_in": "r²SCAN+rVV10", "starting_structure": "a calculated one from the Alexandria database"}, "ground_state": {"method": "r²SCAN+rVV10", "program": "dft", "energy_above_hull_meV_per_atom": 43, "magnetic_order": "none"}, "notes_on_the_results": {"notes": ["The plasma frequency is 1.45 eV along b, 0.69 along c and 0.63 along a, with a root mean square of 1.00. On their own k-mesh, these sums have 0.15 states per eV and atom at the Fermi level.", "The resistivity times λ is 90.0 × 10⁻¹⁶ Ω m² along b, 274 along c and 334 along a, with a harmonic mean of 169.", "In this method it has few carriers, whose number rests on a slight overlap of the bands, so these figures are only rough."]}, "run_times": {"this_property": ["r²SCAN+rVV10 single point with band energies, 9 runs (16 atoms, 84 k-points): from 19 s (bands at 36 k-points) to 2.1 min (bands at 1,120 k-points) on 16 vCPUs (Intel Xeon), summing to 8.8 min.", "BoltzTraP2, band interpolation and Boltzmann transport, 5 runs (16 atoms, 8 bands): from 2 s (36 irreducible k-points) to 8 s (1,120 irreducible k-points) on 4 vCPUs (AMD EPYC), summing to 20 s.", "Together these used 2.4 vCPU-hours."]}}